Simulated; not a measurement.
{"formula": "CaMg2ZnF8", "space_group": "Cmmm", "property": "Seebeck coefficient against doping and temperature", "of": {"carriers": "electrons"}, "method": {"name": "Boltzmann equation at a constant relaxation time, on HSE06's bands with spin–orbit coupling, as our own script fitted them to its levels and r²SCAN's", "program": "The DFT code and BoltzTraP2 26.3.1", "known_error": "In our only tests with gaps over 1 eV in r²SCAN, on three oxides and TiCoSb, whose gaps reach 2.2 eV, it fell short of all 14 measured coefficients, typically by a third."}, "notes": ["BoltzTraP2 interpolated the bands from 362 k-points that symmetry leaves distinct, and misses further points near the edges by about 1 meV.", "Each mass is that of one parabolic band with as many electrons and the same conductivity or Seebeck coefficient.", "The values without an axis are for grains of all orientations side by side.", "While one sign of carrier conducts, the coefficient depends on how the relaxation time changes with energy, and not on its length. The second set of values has scattering in proportion to the density of states, which in doped crystals missed measurements by more, nearly always falling short, and sometimes had the wrong sign.", "The highest power factor is sought among the dopings of 10¹⁷ to 10²¹ per cm³ that give the coefficient the carriers' own sign, and leave the Fermi level within 0.5 eV of the gap.", "Doping only moves the Fermi level in the static crystal's bands, which is crude at 10²¹ per cm³. Phonon drag and polarons are left out, and whether the crystal can be so doped or so heated isn't calculated.", "The remaining notes are on the crystal's structure and ground state.", "The gap of a halide in r²SCAN is typically 25 to 35% too narrow, by our tests."], "caution": "Some of these results are doubtful; see the notes after them.", "values": {"net_doping_per_cm3": [1e+18, 1e+19, 1e+20, 1e+21], "seebeck_coefficient_microvolt_per_K": {"300 K": [-416, -224, -74, null], "600 K": [-506, -310, -133, null], "900 K": [-559, -362, -176, null]}, "seebeck_coefficient_with_scattering_by_density_of_states_microvolt_per_K": {"300 K": [-369, -182, -50, null], "600 K": [-459, -265, -97, null], "900 K": [-511, -315, -135, null]}, "seebeck_coefficient_by_axis_microvolt_per_K": {"a": {"300 K": [-417, -225, -74, null], "600 K": [-506, -310, -133, null], "900 K": [-559, -362, -176, null]}, "b": {"300 K": [-417, -225, -75, null], "600 K": [-506, -310, -133, null], "900 K": [-559, -362, -176, null]}, "c": {"300 K": [-416, -224, -75, null], "600 K": [-506, -310, -133, null], "900 K": [-559, -362, -176, null]}}, "conductivity_over_relaxation_time_1e18_per_ohm_m_s": {"300 K": [0.051, 0.51, 4.9, null], "600 K": [0.05, 0.5, 4.9, null], "900 K": [0.049, 0.49, 4.8, null]}, "conductivity_over_relaxation_time_by_axis_1e18_per_ohm_m_s": {"a": {"300 K": [0.05, 0.5, 4.9, null], "600 K": [0.05, 0.49, 4.9, null], "900 K": [0.049, 0.49, 4.8, null]}, "b": {"300 K": [0.05, 0.5, 4.9, null], "600 K": [0.049, 0.49, 4.8, null], "900 K": [0.048, 0.48, 4.8, null]}, "c": {"300 K": [0.052, 0.52, 5.0, null], "600 K": [0.051, 0.51, 5.0, null], "900 K": [0.05, 0.5, 4.9, null]}}, "fermi_level_above_the_conduction_band_bottom_eV": {"300 K": [-0.06, 0.01, 0.14, null], "600 K": [-0.17, -0.05, 0.12, null], "900 K": [-0.31, -0.13, 0.09, null]}, "conductivity_mass_in_electron_masses": {"300 K": [0.55, 0.56, 0.57, null], "600 K": [0.56, 0.57, 0.58, null], "900 K": [0.58, 0.58, 0.58, null]}, "seebeck_mass_in_electron_masses": {"300 K": [0.55, 0.55, 0.55, null], "600 K": [0.55, 0.55, 0.56, null], "900 K": [0.55, 0.56, 0.56, null]}, "highest_power_factor_over_relaxation_time_1e10_W_per_m_K2_s": {"300 K": 3.1, "600 K": 8.6, "900 K": 16}, "doping_at_that_power_factor_per_cm3": {"300 K": 4e+19, "600 K": 1e+20, "900 K": 2e+20}, "seebeck_coefficient_at_that_power_factor_microvolt_per_K": {"300 K": -129, "600 K": -130, "900 K": -133}, "gap_of_these_bands_eV": 8.17}, "structure": {"cell": {"a": 6.734, "b": 6.839, "c": 6.356}, "sites": [["Ca", "2a", 0, 0, 0], ["Mg", "4l", 0, 0.5, 0.2587], ["Zn", "2d", 0, 0, 0.5], ["F", "4i", 0, 0.3228, 0], ["F", "4j", 0, 0.3052, 0.5], ["F", "8o", 0.2081, 0, 0.2709]], "relaxed_in": "r²SCAN", "starting_structure": "a calculated one from the Alexandria database"}, "ground_state": {"method": "r²SCAN", "program": "dft", "energy_above_hull_meV_per_atom": 46, "magnetic_order": "none"}, "notes_on_the_results": {"notes": ["The bands are r²SCAN's, corrected by a fit to HSE06's own levels at 58 k-points. Near the edges the fit misses a point that is left out of it by about 8 meV, on average.", "The bands have a gap of 8.17 eV, against a gap of 6.47 eV in r²SCAN with spin–orbit coupling.", "Within 0.3 eV of their bottom, the conduction bands have minima at Γ (one valley).", "A null Seebeck coefficient at one doping is where the Fermi level would lie over 0.5 eV beyond the gap, which wasn't calculated."]}, "run_times": {"this_property": ["r²SCAN+SOC single point with band energies, 7 runs (12 atoms, 72 k-points): from 10 s (bands at 27 k-points) to 28 s (bands at 125 k-points) on 16 vCPUs, summing to 2.1 min.", "Gaussian-process model of a hybrid's correction to the bands, 4 runs: 1 to 3 s each on 4 vCPUs (AMD EPYC), summing to 8 s.", "HSE06+SOC single point with band energies, 3 runs (12 atoms, 32 k-points, light settings): from 32 s (bands at 14 k-points) to 62 s (bands at 18 k-points) on 16 vCPUs, summing to 2.5 min.", "BoltzTraP2, band interpolation and Boltzmann transport (12 atoms, 11 bands, 362 irreducible k-points): 6 s on 4 vCPUs (AMD EPYC).", "BoltzTraP2, band interpolation and search for valleys (12 atoms, 11 bands, 362 irreducible k-points): 3 s on 4 vCPUs (AMD EPYC).", "Together these used 75 vCPU-minutes."]}}